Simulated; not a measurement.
{"formula": "SrRhCu2Ga4", "space_group": "R-3m", "property": "plasma frequency and Fermi velocity", "method": {"name": "r²SCAN", "program": "The DFT code and BoltzTraP2 26.3.1", "known_error": "In our tests on 28 metals, its plasma frequencies missed the measured ones by 13% in the median and were mostly too high, most of all in the magnets Fe and FeSn, at 1.7 and 2.6 times the measured."}, "notes": ["BoltzTraP2 interpolated the bands from 1118 irreducible k-points. The sums over the Fermi surface are at 300 K, without spin–orbit coupling. The plasma frequency is Drude's, unscreened. All electrons are taken to have one mean free path λ, which isn't calculated. Correlations that make electrons heavier are left out."], "structure": {"cell": {"a": 4.147, "c": 28.623}, "sites": [["Sr", "3a", 0, 0, 0], ["Rh", "3b", 0, 0, 0.5], ["Cu", "6c", 0, 0, 0.2274], ["Ga", "6c", 0, 0, 0.132], ["Ga", "6c", 0, 0, 0.4084]], "relaxed_in": "r²SCAN", "starting_structure": "a calculated one from the Alexandria database"}, "values": {"plasma_frequency_eV": 5.06, "rms_fermi_velocity_1e5_m_per_s": 7.44, "resistivity_times_mean_free_path_1e-16_ohm_m2": 14.7, "lowest_plasma_frequency_eV": 1.07, "highest_plasma_frequency_eV": 6.15, "resistivity_times_mean_free_path_along_best_axis_1e-16_ohm_m2": 10.0, "resistivity_times_mean_free_path_along_worst_axis_1e-16_ohm_m2": 273}, "ground_state": {"method": "r²SCAN", "program": "dft", "energy_above_hull_meV_per_atom": 83, "magnetic_order": "none"}, "notes_on_the_results": {"notes": ["The plasma frequency is 6.15 eV in the ab plane and 1.07 along c, with a root mean square of 5.06. On their own k-mesh, these sums have 0.31 states per eV and atom at the Fermi level.", "The resistivity times λ is 10.0 × 10⁻¹⁶ Ω m² in the ab plane and 273 along c, with a harmonic mean of 14.7."]}, "run_times": {"this_property": ["r²SCAN single point with band energies (8 atoms, 392 k-points, bands at 72 k-points): 12 s on 4 vCPUs (AMD EPYC).", "r²SCAN single point with band energies, 6 runs (8 atoms, 392 k-points): from 13 s (bands at 169 k-points) to 23 s (bands at 1,118 k-points) on 16 vCPUs (Intel Xeon), summing to 1.8 min.", "BoltzTraP2, band interpolation and Boltzmann transport, 4 runs (8 atoms, 6 bands): from 7 s (72 irreducible k-points) to 10 s (1,118 irreducible k-points) on 4 vCPUs (AMD EPYC), summing to 31 s.", "Together these used 31 vCPU-minutes."]}}